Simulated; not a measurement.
{"formula": "Fe2B", "space_group": "I4/mcm", "property": "magnetic ground state among collinear orders", "method": {"name": "r²SCAN", "program": "dft", "known_error": "On metals of V to Ni other than oxides and halides in our tests, it told rightly whether a magnet has a net moment or is an antiferromagnet in 82 of 96, made strong magnets' net moments 14% too large on average, and gave moments to 13 of 22 that have no magnetic order."}, "notes": ["The moments are spins alone, and a site's is that within a sphere whose radius is about 0.4 of its atom's shortest bond.", "Moments that are too large can reverse the polarisation's sign, as they do in iron.", "In our tests r²SCAN made most magnetic metals' net moments too large, a few by over half. A weak moment can be several times too large, and even a large one may not be real."], "caution": "Some of these results are doubtful; see the notes after them.", "values": {"magnetic_order": "ferromagnetic", "kind_of_order_is_decided_in_this_method": true, "net_moment_μB_per_formula_unit": 4.64, "magnetisation_T": 1.97, "site_moments_μB": {"Fe": 2.45, "B": -0.18}, "spin_polarisation_at_fermi_level_percent": -58, "list_of_orders": [{"order": "parallel spins", "energy_meV_per_magnetic_atom": 0}, {"order": "spins opposed in 1/3 of the Fe–Fe pairs at 2.42 Å, none at 2.68 Å and half at 2.72 Å", "energy_meV_per_magnetic_atom": 174}, {"order": "spins opposed in 1/3 of the Fe–Fe pairs at 2.42 Å, half at 2.68 Å and none at 2.72 Å", "energy_meV_per_magnetic_atom": 184}, {"order": "spins opposed in 1/3 of the Fe–Fe pairs at 2.42 Å, half at 2.68 Å and half at 2.72 Å", "energy_meV_per_magnetic_atom": 244}, {"order": "spins opposed in all of the Fe–Fe pairs at 2.42 Å, half at 2.68 Å and half at 2.72 Å", "energy_meV_per_magnetic_atom": 416}]}, "measured": ["The measured magnetic order is ferromagnetic, down to 2 K, by magnetometry, on a single crystal (Lamichhane et al., arXiv:2007.15113, 2020).", "The measured net moment is 3.8 μB per formula unit, at a low temperature, by magnetometry, on a single crystal (Lamichhane et al., arXiv:2007.15113, 2020).", "A real order can be non-collinear, or repeat over a longer distance than any of the few arrangements that are calculated.", "A measured moment includes the orbital part, which a calculation without spin–orbit coupling leaves out.", "Measured: ordered moment 1.9 μB (tetragonal CuAl2-type, for Fe).", "Measured: saturation magnetisation 1.596 T (tetragonal, 293 K).", "Measured: saturation moment per atom 1.27 μB (0 K, absolute saturation).", "Measured: saturation moment per atom 1.27 μB (CuAl2 type).", "Measured: saturation moment per atom 1.27 μB (extrapolated to 0 K)."], "structure": {"cell": {"a": 5.095, "c": 4.231}, "sites": [["Fe", "8h", 0.1676, 0.6676, 0], ["B", "4a", 0, 0, 0.25]], "relaxed_in": "r²SCAN", "starting_structure": "a measured one from the Crystallography Open Database"}, "ground_state": {"method": "r²SCAN", "program": "dft", "energy_above_hull_meV_per_atom": 0}, "notes_on_the_results": {"notes": ["By their coarse meshes of k-points, the list's energies can be several meV off.", "The polarisation is averaged over about 0.1 eV, and is negative since it favours the minority spin.", "Learned potentials relaxed some other structures of this formula and put them higher, and DFT didn't calculate them, so one may still be lower.", "This is the lowest state found from ten collinear starts. The list's distances and energies, per Fe, are from rougher runs with fewer k-points, on the structure relaxed from parallel spins. With the two compared states relaxed and with the full k-points, the best other state lies 164 meV per Fe higher. The list leaves out further states, from +267 up."]}}